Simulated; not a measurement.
{"formula": "TiRh", "space_group": "P4/mmm", "property": "phonon-limited electrical resistivity", "method": {"name": "An attempt at harmonic phonons and their coupling to each spin's electrons by linear response in PBEsol, without spin–orbit coupling", "program": "dft", "known_error": "It leaves out magnons and disorder of the spins, and in our tests it gave 0.24 to 0.79 times the measured resistivities of seven magnets that are ordered at 300 K, and Fe's current a polarisation of 21%, against 77% measured in a film (arXiv:2412.20531)."}, "notes": ["It's in PBEsol since we don't run r²SCAN's linear response on magnets.", "The remaining notes are on the crystal's structure and ground state.", "A real form can lie above another if it is made at high pressure or temperature. DFT can also misrank two forms, as r²SCAN puts rutile above anatase, and hcp Co above bcc."], "caution": "The crystal's structure or ground state is in some doubt; see the notes after the results.", "values": {"resistivity_300K_microohm_cm": null}, "structure": {"cell": {"a": 2.945, "c": 3.395}, "sites": [["Ti", "1a", 0, 0, 0], ["Rh", "1d", 0.5, 0.5, 0.5]], "relaxed_in": "r²SCAN", "starting_structure": "a calculated one from the Materials Project"}, "ground_state": {"method": "r²SCAN", "program": "dft", "energy_above_hull_meV_per_atom": 24, "magnetic_order": "antiferromagnetic", "kind_of_order_is_decided_in_this_method": false}, "notes_on_the_results": {"notes": ["No value is given. PBEsol loses its moments, so the response would be of another state than the ground state's. Either state may be the real one.", "The remaining notes are on the crystal's structure and ground state.", "The crystal lies 24 meV per atom above another structure of this formula, one built by analogy with a form of ZrRh, in space group Cmcm.", "The magnetic order is undecided, since the lowest states are too close to rank with confidence. DFT often gives a metal weak moments that the real one lacks, so this one's may not be real."]}, "run_times": {"this_property": ["PBEsol single point (4 atoms, 144 k-points, spin-polarised): 5 s on 4 vCPUs (AMD EPYC).", "PBEsol relaxation, 2 runs (4 atoms, 5 steps): 9 s (648 k-points) and 21 s (3,584 k-points) on 4 vCPUs (AMD EPYC).", "PBEsol relaxation (4 atoms, 3,584 k-points, spin-polarised, 2 steps): 9 s on 16 vCPUs (AMD EPYC).", "Together these used 4.7 vCPU-minutes."]}}